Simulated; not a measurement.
{"formula": "Ba2SrZn2", "space_group": "Cmmm", "property": "orbital make-up of the electronic states", "method": {"name": "r²SCAN, with Löwdin's projections of the states", "program": "our DFT code", "known_error": "In our tests on 61 crystals, our DFT code and VASP agreed within 0.05 eV on a centre and 1 point on a share nine times in ten, but another choice of orbitals often changes a share by 10 to 60% of itself, and typically moves a centre by 0.1 eV, or by 0.3 for an early metal's d and 0.7 for a metal's p."}, "notes": ["Our DFT code projects the states on free atoms' orbitals, made orthogonal by Löwdin's method, and our own script averages over energy, so counts and shares are approximate.", "A shell's centre is the mean energy of the middle 80% of its filled states, over all its element's atoms, and its marks are the means around their 10% and 90% points. Its count includes its share of the bonds, so a formally empty shell has one too.", "In our tests against measurement (in arXiv:1505.05245 and arXiv:2007.11150), r²SCAN put the d states of Zn and Cd 1.6 to 3.2 eV too high.", "Energies are from the Fermi level, and states are counted down to −17 eV. A shell may have gaps between its marks, so its centre is a mean and needn't be a level. Weight in a distant band can pull a mark far out, and the centre too.", "Densities of states are of both spins, and are converged to about 5%, except beside narrow peaks and in dips. Those at the Fermi level are averaged over about 0.1 eV, so beside a steep edge they take in its tail.", "The rest of the states lies in shells that aren't named, such as most elements' outer s, or in no orbital, as between the atoms. Most metals' empty p shells aren't projected on, so their neighbours' counts and shares take in part of that weight.", "The empty d shells of Ba and Sr are projected on for the shares, and not for the counts.", "The d shells of Ba and Sr are wide enough to take in part of the neighbours' states, so their weight at the Fermi level can be too high.", "These states are calculated without spin–orbit coupling, which would split Ba 5p."], "caution": "The crystal's structure or ground state is in some doubt; see the notes after the results.", "structure": {"cell": {"a": 4.521, "b": 20.572, "c": 4.481}, "sites": [["Ba", "4i", 0, 0.1494, 0], ["Sr", "2c", 0.5, 0, 0.5], ["Zn", "4j", 0, 0.2803, 0.5]], "relaxed_in": "r²SCAN", "starting_structure": "a calculated one from the Alexandria database"}, "values": {"filled_shells": {"Ba 5p": {"electrons_per_atom": 6.0, "centre_eV": -14.31, "lower_mark_eV": -14.4, "upper_mark_eV": -14.2}, "Zn 3d": {"electrons_per_atom": 10.0, "centre_eV": -7.35, "lower_mark_eV": -7.7, "upper_mark_eV": -7.0}}, "states_at_the_fermi_level_per_eV_per_atom": 0.73, "mean_states_per_eV_per_atom_in_ranges_from_the_fermi_level": {"−1.5 to 0 eV": 0.64, "−0.3 to 0 eV": 0.76, "0 to 0.3 eV": 1.1, "0 to 1.5 eV": 1.25}, "shares_at_the_fermi_level_percent": {"Ba 5d": 52, "Sr 4d": 17, "the rest": 31}, "states_at_the_fermi_level_per_eV_per_atom_of_its_element": {"Ba 5d": 0.94, "Sr 4d": 0.6, "Zn 3d": 0.006}}, "ground_state": {"method": "r²SCAN", "program": "our DFT code", "energy_above_hull_meV_per_atom": null, "magnetic_order": "antiferromagnetic", "kind_of_order_is_decided_in_this_method": false}, "notes_on_the_results": {"notes": ["Within 1.5 eV of the Fermi level the density of states, per eV and atom and averaged over about 0.1 eV, is highest (1.57) at +0.85 eV. Within 1.5 eV of the Fermi level it is lowest (0.26) at −1.25 eV.", "The remaining notes are on the crystal's structure and ground state.", "The crystal's relaxation moved far from the starting structure.", "The magnetic order is undecided, since the lowest states are too close to rank with confidence. The spin density's absolute value adds up to 0.93 μB per formula unit, and the moments within atomic spheres, without their signs, to 0.03. Before it's relaxed, this state lies 8.8 meV per atom below the one without spin. Another pattern of the spins is too close in energy to rank, so the pattern is in doubt, and with it the bands near the Fermi level. DFT often gives a metal weak moments that the real one lacks, so this one's may not be real.", "The energy above the hull has no value, since the competing phases weren't searched for spins that no one atom holds, which could lower them too. The crystal's state without spin lies at least 54 meV per atom above the hull, by our list of measured and predicted phases in the same method, and perhaps much more."]}, "run_times": {"this_property": ["Our DFT code, r²SCAN single point with density of states, 4 runs (10 atoms, 256 k-points, 1,800-point k-mesh for the density of states, spin-polarised): 89 s to 5.2 min each on 16 vCPUs (Intel Xeon), summing to 13 min.", "Of these, the runs added for the analysis of the shells (methods run: r²SCAN) used 2.0 vCPU-hours.", "Of these, the runs added for the analysis of the Fermi level (methods run: r²SCAN) used 81 vCPU-minutes.", "A calculation may also rest on runs that weren't added for it."]}}